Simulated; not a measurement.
{"formula": "K5Na3Mo4O16", "space_group": "P1", "property": "point defect", "of": {"defect": "interstitial Mo"}, "method": {"name": "r²SCAN supercell at one k-point, searched from several starting structures in PBEsol, corrected for its size, and set against HSE06's band edges", "program": "VASP 6.6.1, with our DFT code for the band edges and the permittivity, and pydefect 0.10.1 for the correction"}, "notes": ["Charges from +4 to 0 were calculated, in a supercell of 84 atoms whose images lie 10.2 Å apart. There, at one mean-value k-point, away from Γ, VASP relaxed eleven defect structures with PBEsol, and then, with r²SCAN, the best at each charge that the defect held. A relaxation stops, often at its first step in the second functional, once it is predicted to gain under 4 meV more in the first or 8 meV in the second, and that gain is counted. One that runs out of steps may have up to 50 meV left. The size correction (after Kumagai and Oba) uses a static permittivity of 6.0 to 8.2 by axis.", "Each charge's spin was chosen at a k-point that splits degenerate levels, and in PBEsol unless another came close there, so a higher one may be the true one. Only its likeliest places were calculated, so a lower one may have been missed. Only the nearest neighbours are listed, so longer bonds may be left out.", "The remaining notes are on the crystal's structure and ground state.", "In a wide-gap oxide of Ti, V, Nb, Ta, Mo or W, the gap in r²SCAN is typically 0 to 15% below the measured edge of absorption, by our tests."], "caution": "Some of these results are doubtful; see the notes after them.", "values": {"stable_charges": null, "transition_levels": null, "formation_energy_with_fermi_level_at_valence_band_top_eV": null, "formation_energy_with_fermi_level_in_mid_gap_eV": null}, "structure": {"cell": {"a": 5.924, "b": 5.942, "c": 15.027, "alpha": 90.99, "beta": 89.56, "gamma": 119.13}, "sites": [["K", "1a", 0, 0, 0], ["K", "1a", 0.092, 0.0808, 0.4989], ["K", "1a", 0.4081, 0.7124, 0.1714], ["K", "1a", 0.6388, 0.3052, 0.8316], ["K", "1a", 0.7844, 0.4251, 0.3357], ["Na", "1a", 0.3369, 0.6683, 0.6787], ["Na", "1a", 0.705, 0.3585, 0.082], ["Na", "1a", 0.725, 0.3771, 0.5894], ["Mo", "1a", 0.0089, 1.0139, 0.7227], ["Mo", "1a", 0.0715, 0.0484, 0.2226], ["Mo", "1a", 0.3383, 0.6676, 0.9411], ["Mo", "1a", 0.4262, 0.7346, 0.4535], ["O", "1a", 0.0015, 0.5327, 0.9578], ["O", "1a", 0.0516, 0.1085, 0.8353], ["O", "1a", 0.1559, 0.5929, 0.5263], ["O", "1a", 0.3021, 0.225, 0.6675], ["O", "1a", 0.3169, 0.6342, 0.3435], ["O", "1a", 0.4117, 0.202, 0.2104], ["O", "1a", 0.4311, 0.7103, 0.8283], ["O", "1a", 0.4519, 0.4808, 0.9964], ["O", "1a", 0.4876, 0.973, -0.0041], ["O", "1a", 0.5732, 0.0733, 0.4673], ["O", "1a", 0.6389, 0.6221, 0.4865], ["O", "1a", 0.7585, 0.0526, 0.6735], ["O", "1a", 0.9464, 0.6915, 0.7081], ["O", "1a", 0.9367, 0.7466, 0.1657], ["O", "1a", 0.9529, 0.2314, 0.1678], ["O", "1a", 0.9652, 0.994, 0.3335]], "relaxed_in": "r²SCAN", "starting_structure": "a calculated one from the Materials Project"}, "ground_state": {"method": "r²SCAN", "program": "our DFT code", "energy_above_hull_meV_per_atom": 6, "magnetic_order": "none"}, "notes_on_the_results": {"notes": ["The band edges are HSE06's, by our DFT code, 5.9 eV apart. Aligned by the mean electrostatic potential, HSE06's valence-band top lies 0.72 eV below r²SCAN's, and its conduction-band bottom 0.40 eV above r²SCAN's, whose gap is 4.77 eV with the supercell's settings. Unless it is said below, a deep level stays put while those edges move, so its depth changes by that edge's shift.", "The defect's levels aren't settled, since at a charge of +4 the whole cell rearranged. Started from the same rearrangement, the perfect supercell gains nothing that matters in PBEsol, so the rearrangement is the defect's own, and reaches too far for this cell.", "The study goes on without counting those runs of the defect, so none of the numbers below is settled. That leaves no calculated state at a charge of +4, though one there may be stable. It may lie far lower, so any formation energy below may be far too high, and any charge beyond those that were calculated is a guess. As the Fermi level rises through the gap, the defect's charge goes from +3 to +2, then +1, then 0. (+3/+2) lies 1.81 eV above the valence-band top and 4.07 eV below the conduction-band bottom. (+2/+1) lies 2.84 eV above the valence-band top and 3.04 eV below the conduction-band bottom. (+1/0) lies 4.65 eV above the valence-band top and 1.23 eV below the conduction-band bottom.", "At a charge of +3, with one unpaired electron and 75% of the atoms' spin on one Mo, it has 5 O at 1.92 to 2.06 Å, and 2 O atoms have moved 0.9 to 1.0 Å towards it. At a charge of +2, it has 5 O at 1.93 to 2.10 Å, and one O atom has moved 1.2 Å towards it. At a charge of +1, with one unpaired electron and 79% of the atoms' spin on one Mo, it has 5 O at 2.03 to 2.14 Å, and one O atom has moved 1.1 Å towards it. At a charge of 0, it has 5 O at 2.04 to 2.19 Å and 1 Mo at 2.47 Å, and one O atom has moved 1.0 Å towards it.", "Formation energy, not settled: 2.89 eV with the Fermi level in mid-gap (−4.70 eV at the valence-band top and 4.59 eV at the conduction-band bottom), under the conditions of growth that favour the defect most, with a chemical potential, counted from the element at 0 K, of 0.00 eV for Mo, in equilibrium with elemental Mo. Under the conditions that favour it least, it costs 7.44 eV more. Where the energy is below zero, the defect would form until it had moved the Fermi level. These energies put the crystal 6 meV per atom above its competing phases of other formulas, which is within the functional's error, so it is taken as level with them, which narrows the chemical potentials' range or fixes them.", "At a charge of +2 the defect can capture an electron from the conduction-band bottom, which frees 3.04 eV. Its luminescence isn't settled, since its levels aren't, so these numbers are only for information. The atoms then move, by 3.5 amu^½ Å in mass-weighted distance, and give 1.05 eV to phonons, so the emission peaks at 1.99 eV. Of that relaxation, 0.42 eV is the correction for the cell's size, mostly for the ions' polarisation beyond it. The motion and its forces are only those within the cell. By the forces that set off that motion, the phonons' mean energy is 62 meV, and so the Huang–Rhys factor is 17. That makes the band 0.60 eV wide at half its height in the cold, and 0.66 eV at 300 K. The two states' parabolas cross 0.95 eV up, which is the classical barrier to capture without light. Any error in HSE06's gap passes into these energies.", "At a charge of +4 at least one starting structure didn't settle, or rearranged the whole cell, and is left out. Where Mo has a partly filled d or f shell, its levels are less sure, since r²SCAN misplaces such a shell. The spin isn't settled, since with two unpaired electrons the charge of 0 lies only about 0.01 eV higher than with none. No run was made at a negative charge, since the search stops where PBEsol shows no level of the defect's own for more electrons, so such a state isn't ruled out.", "These further numbers aren't settled. A state at a charge of +4 isn't counted, since the whole cell rearranged. If it is counted, then by r²SCAN's own states, at +4, +3, +2, +1 and 0, (+4/+2) lies 2.19 eV above the valence-band top.", "The remaining notes are on the crystal's structure and ground state.", "The crystal's relaxation moved far from the starting structure."], "on_the_method": {"known_error": "This sort of defect wasn't checked systematically, but donors' levels deeper than 0.1 eV were 0.4 eV from measured ones on average, and anion vacancies' 0.6 eV; formation energies were 0.5 eV off for Schottky and Frenkel pairs, nearly all in halides, and a like calculation of neutral oxygen vacancies was 0.8 eV off."}}, "run_times": {"this_property": ["Our DFT code, r²SCAN single point (28 atoms, 24 k-points): 16 s on 16 vCPUs (Intel Xeon).", "Our DFT code, HSE06 single point with band energies (28 atoms, 12 k-points, bands at 3 k-points): 3.5 min on 16 vCPUs (Intel Xeon).", "Our DFT code, r²SCAN single point with band energies (28 atoms, 50 k-points, bands at 4 k-points): 12 s on 16 vCPUs (AMD EPYC).", "Our DFT code, r²SCAN DFPT Γ-point phonons, permittivity and Born charges with their ground state (28 atoms, 24 k-points, further k-points of its own for the field's response): 89 s on 16 vCPUs (AMD EPYC).", "pydefect, finite-size charge corrections, 13 runs: 2 to 3 s each on 4 vCPUs, summing to 33 s.", "Its runs, timed or not, include those on the perfect crystal, and any on an element, but not those behind its hull of competing phases."]}}